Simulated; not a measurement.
{"formula": "Ba2TaO5", "space_group": "Pnma", "property": "orbital make-up of the electronic states", "method": {"name": "r²SCAN, with Löwdin's projections of the states", "program": "our DFT code", "known_error": "In our tests on 61 crystals, our DFT code and VASP agreed within 0.05 eV on a centre and 1 point on a share nine times in ten, but another choice of orbitals often changes a share by 10 to 60% of itself, and typically moves a centre by 0.1 eV, or by 0.3 for an early metal's d and 0.7 for a metal's p."}, "notes": ["Our DFT code projects the states on free atoms' orbitals, made orthogonal by Löwdin's method, and our own script averages over energy, so counts and shares are approximate.", "A shell's centre is the mean energy of the middle 80% of its filled states, over all its element's atoms, and its marks are the means around their 10% and 90% points. Its count includes its share of the bonds, so a formally empty shell has one too.", "What a shell has below the lowest energy that is counted, as in the 2s bands of N, O and F, is left out, so its count can be short.", "Energies are from the valence-band top, and states are counted down to −12 eV, or −17 for Ba 5p. A shell may have gaps between its marks, so its centre is a mean and needn't be a level. Weight in a distant band can pull a mark far out, and the centre too.", "The shares of the highest filled and the lowest empty state are means over any states that are degenerate with them. Those within 0.3 eV can differ, since a flatter band nearby can outweigh that state.", "The rest of the states lies in shells that aren't named, such as most elements' outer s, or in no orbital, as between the atoms. Most metals' empty p shells aren't projected on, so their neighbours' counts and shares take in part of that weight.", "The empty d shell of Ba is projected on for the shares, and not for the counts.", "The d shell of Ba is wide enough to take in part of the neighbours' states, so its weight in the filled states can be too high.", "These states are calculated without spin–orbit coupling, which would split Ba 5p and Ta 5d.", "The remaining notes are on the crystal's structure and ground state.", "Where the moments lie on non-metals, the gap in r²SCAN can be far narrower than a hybrid functional's.", "r²SCAN can choose the wrong magnetic order, or give one to a crystal that really has none."], "caution": "The crystal's structure or ground state is in some doubt; see the notes after the results.", "values": {"filled_shells": {"Ba 5p": {"electrons_per_atom": 5.9, "centre_eV": -10.39, "lower_mark_eV": -10.8, "upper_mark_eV": -9.4}, "Ta 5d": {"electrons_per_atom": 2.5, "centre_eV": -2.88, "lower_mark_eV": -4.2, "upper_mark_eV": -1.9}, "O 2p": {"electrons_per_atom": 5.0, "centre_eV": -1.64, "lower_mark_eV": -3.6, "upper_mark_eV": -0.4}}, "shares_within_0.3_eV_of_the_valence_band_top_percent": {"O 2p": 95, "Ba 5d": 2, "the rest": 3}, "shares_within_0.3_eV_of_the_conduction_band_bottom_percent": {"O 2p": 93, "Ba 5d": 3, "the rest": 3}, "shares_of_the_highest_filled_state_percent": {"O 2p": 96, "Ba 5d": 2, "the rest": 1}, "shares_of_the_lowest_empty_state_percent": {"O 2p": 89, "Ba 5d": 6, "the rest": 5}, "other_spins_edge_below_the_valence_band_top_eV": 0.14, "other_spins_edge_above_the_conduction_band_bottom_eV": 3.99, "top_and_bottom_have_opposite_spins": false}, "structure": {"cell": {"a": 7.632, "b": 5.863, "c": 11.457}, "sites": [["Ba", "4c", 0.0205, 0.25, 0.2165], ["Ba", "4c", 0.3346, 0.25, 0.9158], ["Ta", "4c", 0.3034, 0.25, 0.5623], ["O", "4a", 0, 0, 0], ["O", "4c", 0.2248, 0.25, 0.402], ["O", "4c", 0.4955, 0.25, 0.6763], ["O", "8d", 0.1685, 0.0059, 0.6171]], "relaxed_in": "r²SCAN", "starting_structure": "a calculated one from the Alexandria database"}, "ground_state": {"method": "r²SCAN", "program": "our DFT code", "energy_above_hull_meV_per_atom": 86, "magnetic_order": "ferromagnetic", "kind_of_order_is_decided_in_this_method": false}, "notes_on_the_results": {"notes": ["The highest energy at which Ba 5p holds most of the states is −9.88 eV, and the next band begins 5.30 eV above that.", "The remaining notes are on the crystal's structure and ground state.", "The magnetic order is undecided, since the lowest states are too close to rank with confidence."]}, "run_times": {"this_property": ["Our DFT code, r²SCAN single point with density of states, 2 runs (32 atoms, 60 k-points, 400-point k-mesh for the density of states, spin-polarised): 2.4 to 2.6 min each on 16 vCPUs (AMD EPYC).", "Of these, the runs added for the analysis of the shells (methods run: r²SCAN) used 38 vCPU-minutes.", "Of these, the runs added for the analysis of the band edges (methods run: r²SCAN) used 42 vCPU-minutes.", "A calculation may also rest on runs that weren't added for it."]}}